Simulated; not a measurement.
{"formula": "LaSb", "space_group": "Fm-3m", "property": "an insulator's band gap by Slater's half-occupation idea, a semilocal stand-in for GW", "method": {"name": "the DFT-1/2 method, starting from the crystal as relaxed in r²SCAN+rVV10", "program": "VASP 6.6.1; Quantum ESPRESSO 7.5 for the free atoms' tabulated potentials", "run_in": "PBEsol-1/2", "in_general": "Ferreira, Marques and Teles's method (2008) adds to PBEsol the change in an atom's potential on losing half an electron, cut off to give the widest gap. It is self-consistent, without spin–orbit coupling. Against Tran and Blaha's measured gaps (2017), ours average 0.3 eV too wide for 32 semiconductors (at worst 1.0), and too narrow for five wide-gap oxides (0.5), seven wide-gap halides (1.0), and copper(I) oxide and halides (0.9). Quantum ESPRESSO's atomic code gives that change in the potential, and VASP the levels. Our own scripts trim the change, add it to the PAW data, choose the shells and radii, and find the band edges.", "caveats": ["Its base functional and its rule for d shells were kept here partly because the alternatives overshot measured gaps further, and this crystal may have been among those compared."]}, "caution": "Some of these results are doubtful; see the notes after them.", "structure": {"cell": {"a": 6.532}, "sites": [["La", "4a", 0, 0, 0], ["Sb", "4b", 0.5, 0.5, 0.5]], "relaxed_in": "r²SCAN+rVV10", "starting_structure": "a measured one from the Crystallography Open Database"}, "values": {"band_gap_in_PBEsol-1/2_in_eV": 0.68, "excess_of_the_least_direct_gap_over_the_band_gap_in_PBEsol-1/2_in_eV": 0.43}, "notes_on_the_results": {"notes": ["Band gap in PBEsol-1/2, by VASP, on the structure that r²SCAN+rVV10 gave: 0.68 eV, indirect, from Γ to X. The least direct gap is 1.12 eV, at X. The crystal's ground state gave it no gap, and this method can open one in a real semimetal too, since it overshoots most semiconductors' gaps and leaves out spin–orbit coupling. In our tests it gave two of four real semimetals about 0.6 eV.", "In plain PBEsol, the valence top's projection on the atoms' orbitals is 61% Sb p and 36% La f. Half an electron was taken from Sb 5p.", "The radius was scanned on a coarser k-mesh, where plain PBEsol gives no gap, and its bands overlap by at least 0.45 eV. With Sb 5p's potential cut off at 1.91, 2.23 and 2.61 Å, the gap is 0.50, 0.68 and 0.51 eV, so 2.24 Å was taken, at the peak of a curve through those.", "With the correction, the projection is 75% Sb p and 23% La f at the valence top, and 85% La d and 15% Sb d at the conduction bottom.", "Band gap in r²SCAN+rVV10 itself, by our DFT code in the ground state: none, as the valence and conduction bands overlap, by at least 0.21 eV. The valence bands' top is at Γ, and the conduction bands' bottom at X."], "on_the_method": {"caveats": ["The crystal's ground state gave it no gap, and this method can open one in a real semimetal too, since it overshoots most semiconductors' gaps and leaves out spin–orbit coupling. In our tests it gave two of four real semimetals about 0.6 eV."]}}, "run_times": {"this_calculation": ["VASP, PBEsol-1/2 ground state and band-edge search, with the coarser runs that choose the correction (2 atoms, 7×7×7 k-mesh): 42 s on 16 vCPUs (Intel Xeon)."]}}